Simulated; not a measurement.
{"formula": "MgGa2S4", "space_group": "C2/c", "property": "formation and cohesive energy", "units": {"formation energy": "eV per atom", "cohesive energy": "eV per atom"}, "notes": ["These energies are for 0 K, without zero-point motion, and without spin–orbit coupling unless their method names it.", "The starting structure is a calculated one from the Materials Project, with 42 atoms in the primitive cell.", "A method without structure_from relaxed the crystal itself. Its time sums all of its runs on this crystal, with any search of magnetic orders. A method with structure_from starts from that ground state, whose runs its time leaves out, and so does one with relaxed_again_from, which then relaxes the crystal by its own method. Runs on elements and free atoms, which many crystals share, are mostly left out too. Machines differ, so like runs' times can differ severalfold. K-points are counted before symmetry."], "calculated": {"the local density approximation": [{"method": "LDA", "program": "dft", "notes": ["Its PAW files were made for PBE, and in tests two programs' LDA formation energies typically differed by 0.01 eV per atom, and by 0.02 in oxides."], "values": {"formation energy": -0.953}, "vCPU_hours": 0.7, "longest_run": "LDA single point with band energies (42 atoms, 12 k-points, bands at 58 k-points): 53 s on 16 vCPUs (AMD EPYC)"}], "GGAs": [{"method": "BLYP", "program": "dft", "values": {"formation energy": -0.954}, "vCPU_hours": 0.58, "longest_run": "BLYP single point (42 atoms, 45 k-points): 33 s on 16 vCPUs (AMD EPYC)"}, {"method": "PBE", "program": "dft", "values": {"formation energy": -0.912}, "vCPU_hours": 0.5, "longest_run": "PBE relaxation (42 atoms, 12 k-points, 8 steps): 47 s on 16 vCPUs (AMD EPYC)"}, {"method": "PBEsol", "program": "dft", "values": {"formation energy": -0.928}, "vCPU_hours": 0.59, "longest_run": "PBEsol single point with band energies (42 atoms, 12 k-points, bands at 58 k-points): 39 s on 16 vCPUs (AMD EPYC)"}, {"method": "revPBE", "program": "dft", "values": {"formation energy": -0.866}, "vCPU_hours": 0.49, "longest_run": "revPBE single point (42 atoms, 12 k-points, spin-polarised): 27 s on 16 vCPUs (AMD EPYC)"}, {"method": "RPBE", "program": "dft", "values": {"formation energy": -0.863}, "vCPU_hours": 0.99, "longest_run": "RPBE single point with band energies (42 atoms, 12 k-points, bands at 58 k-points): 84 s on 16 vCPUs (Intel Xeon)"}], "GGAs with dispersion forces": [{"method": "PBE+D3", "program": "dft", "values": {"formation energy": -0.96}, "vCPU_hours": 0.43, "longest_run": "PBE+D3 relaxation (42 atoms, 12 k-points, 6 steps): 26 s on 16 vCPUs (Intel Xeon)"}, {"method": "revPBE+D3", "program": "dft", "values": {"formation energy": -0.985}, "vCPU_hours": 0.42, "longest_run": "revPBE+D3 single point (42 atoms, 12 k-points, spin-polarised): 27 s on 16 vCPUs (AMD EPYC)"}], "meta-GGAs": [{"method": "r²SCAN", "program": "dft", "values": {"formation energy": -1.083, "cohesive energy": 3.83}, "vCPU_hours": 0.44, "longest_run": "r²SCAN single point with band energies (42 atoms, 12 k-points, bands at 58 k-points): 37 s on 16 vCPUs (AMD EPYC)"}, {"method": "r²SCAN+D3", "program": "dft", "values": {"formation energy": -1.098}, "vCPU_hours": 0.46, "longest_run": "r²SCAN+D3 single point with band energies (42 atoms, 12 k-points, bands at 58 k-points): 34 s on 16 vCPUs (AMD EPYC)"}, {"method": "r²SCAN+D4", "program": "dft", "values": {"formation energy": -1.1}, "vCPU_hours": 0.58, "longest_run": "r²SCAN+D4 single point (42 atoms, 45 k-points): 48 s on 16 vCPUs (Intel Xeon)"}, {"method": "r²SCAN+rVV10", "program": "dft", "values": {"formation energy": -1.089, "cohesive energy": 3.97}, "vCPU_hours": 0.42, "longest_run": "r²SCAN+rVV10 relaxation (42 atoms, 12 k-points, 5 steps): 30 s on 16 vCPUs (AMD EPYC)"}], "hybrid functionals": [{"method": "B3LYP", "program": "dft", "values": {"formation energy": -1.086}, "vCPU_hours": 1.9, "longest_run": "B3LYP relaxation (42 atoms, 9 k-points, 6 steps): 91 s on 32 vCPUs (AMD EPYC)"}, {"method": "HSE06", "program": "dft", "values": {"formation energy": -1.041}, "vCPU_hours": 1.6, "longest_run": "HSE06 relaxation (42 atoms, 9 k-points, 5 steps): 67 s on 32 vCPUs (AMD EPYC)"}, {"method": "HSE06+D3", "program": "dft", "values": {"formation energy": -1.087}, "vCPU_hours": 2.1, "longest_run": "HSE06+D3 relaxation (42 atoms, 9 k-points, 7 steps): 1.8 min on 32 vCPUs (Intel Xeon)"}, {"method": "HSEsol", "program": "dft", "values": {"formation energy": -1.058}, "vCPU_hours": 14, "longest_run": "HSEsol relaxation (42 atoms, 9 k-points, 5 steps): 15 min on 32 vCPUs (AMD EPYC)"}, {"method": "PBE0", "program": "dft", "values": {"formation energy": -1.054}, "vCPU_hours": 1.8, "longest_run": "PBE0 relaxation (42 atoms, 9 k-points, 5 steps): 80 s on 32 vCPUs (AMD EPYC)"}, {"method": "r²SCAN0", "program": "dft", "values": {"formation energy": -1.157}, "vCPU_hours": 2.5, "longest_run": "r²SCAN0 single point with band energies (42 atoms, 10 k-points, bands at 2 k-points): 2.4 min on 32 vCPUs (Intel Xeon)"}, {"method": "r²SCANh", "program": "dft", "values": {"formation energy": -1.114}, "vCPU_hours": 2.0, "longest_run": "r²SCAN single point with band energies (42 atoms, 12 k-points, bands at 58 k-points): 95 s on 16 vCPUs (Intel Xeon)"}]}}